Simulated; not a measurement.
{"formula": "Ba3CaSb2O9", "space_group": "C2/c", "property": "surface energy and band edges", "of": {"face": "(1 0 0)", "termination": "half a plane of O, with half a plane of O at 0.37 Å and O at 0.51 Å beneath it as cut"}, "method": {"name": "r²SCAN on a slab, with HSE06 for the band edges that are marked so", "program": "dft", "known_error": "In our tests on ten faces, ionisation energies were on average 0.4 eV off in HSE06 and 0.8 in r²SCAN, and up to 1.1 and 1.7 too low (MgO), and seven faces' affinities 0.3 and 0.4 eV off on average, and up to 0.9 and 1.2; the surface energy is untested."}, "notes": ["The band edges are the crystal's own, and leave out the face's states in the gap.", "The cut isn't flat, but goes round some atoms.", "The slab is bare and stoichiometric. A learned potential (PET-OMat) chose its cut and starting positions, from which r²SCAN relaxed it, with its middle held. A reconstruction may have been missed.", "The values leave out spin–orbit coupling.", "The remaining notes are on the crystal's structure and ground state.", "The gap in r²SCAN is typically 20 to 30% too narrow, by our tests."], "caution": "Some of these results are doubtful; see the notes after them.", "values": {"surface_energy_J_per_m2": 1.05, "ionisation_energy_eV": 6.22, "electron_affinity_eV": 1.98, "ionisation_energy_hse06_eV": 6.99, "electron_affinity_hse06_eV": 1.74, "gap_at_face_eV": 3.25, "filled_surface_states_above_valence_top_eV": 0.54, "empty_surface_states_below_conduction_bottom_eV": 0.45, "tensile_surface_stress_averaged_over_directions_N_per_m": -0.6, "outer_atoms_move_out_from_slab_middle_A": {"O": -0.37}}, "structure": {"cell": {"a": 6.023, "b": 10.402, "c": 14.898, "beta": 92.04}, "sites": [["Ba", "4e", 0, 0.0066, 0.25], ["Ba", "8f", 0.0094, 0.3331, 0.5917], ["Ca", "4a", 0, 0, 0], ["Sb", "8f", 0.0201, 0.3339, 0.1544], ["O", "4e", 0, 0.4803, 0.25], ["O", "8f", 0.0448, 0.1729, 0.0914], ["O", "8f", 0.1939, 0.4111, 0.4285], ["O", "8f", 0.2165, 0.2624, 0.2632], ["O", "8f", 0.2217, 0.0888, 0.8964]], "relaxed_in": "r²SCAN", "starting_structure": "a measured one from the Crystallography Open Database", "slab": {"atoms": 180, "thickness_A": 18.1, "surface_cell": {"a": 10.4, "b": 14.9, "gamma": 90.0}}}, "ground_state": {"method": "r²SCAN", "program": "dft", "energy_above_hull_meV_per_atom": 0, "magnetic_order": "none"}, "notes_on_the_results": {"notes": ["The surface stress isn't converged with thickness: a thinner slab gives -0.9 N/m.", "The cut breaks 23.2 Ba–O (2.70 to 3.31 Å) and 5.2 Ca–O (2.27 to 2.29 Å) bonds per nm², besides 2.6 Ba–O (3.44 Å) contacts, for the two new faces together.", "Another cut of this face gives 1.15 J/m²."]}, "run_times": {"this_property": ["The learned potential PET-OMat, first guess at the structure, which DFT may not use (30 atoms): 9 s on 4 vCPUs (Intel Xeon).", "The learned potential PET-OMat, screening and relaxations of candidate slabs, 3 runs (at most 128 atoms): from 2.5 min (1 face) to 10 min (14 faces) on 16 vCPUs (Intel Xeon), summing to 16 min.", "r²SCAN relaxation in a fixed cell, 10 runs (cell with vacuum): from 22 s (60 atoms, 6 k-points, 7 steps) to 4.1 min (180 atoms, 4 k-points, 8 steps) on 16 vCPUs, summing to 19 min.", "r²SCAN single point, 17 runs: from 8 s (30 atoms, 40 k-points) to 3.3 min (180 atoms, 4 k-points, cell with vacuum) on 16 vCPUs, summing to 17 min.", "r²SCAN single point, 2 runs: 29 s (30 atoms, 32 k-points) and 51 s (60 atoms, 2 k-points, cell with vacuum) on 4 vCPUs (Intel Xeon).", "r²SCAN single point with band energies, 5 runs (cell with vacuum): from 1.8 min (90 atoms, 8 k-points, bands at 17 k-points) to 8.4 min (180 atoms, 4 k-points, bands at 12 k-points) on 16 vCPUs, summing to 21 min.", "r²SCAN single point with band energies, 2 runs (30 atoms, bands at 1 k-point): 13 s (12 k-points) and 28 s (24 k-points) on 4 vCPUs (Intel Xeon).", "HSE06 single point with band energies (30 atoms, 12 k-points, bands at 2 k-points): 34 s on 16 vCPUs (AMD EPYC).", "HSE06 single point, 5 runs (cell with vacuum): from 47 s (60 atoms, 2 k-points) to 6.6 min (120 atoms, 2 k-points) on 16 vCPUs, summing to 14 min.", "Together these used 24 vCPU-hours.", "These runs were for 5 cuts of its faces together."]}}